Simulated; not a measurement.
{"formula": "InGa7Sb8", "space_group": "F-43m", "property": "barrier to an ion's migration", "of": {"ion": "In", "charge": 3, "mechanism": "interstitial", "path": "the easiest"}, "method": {"name": "r²SCAN+rVV10 in a supercell, on paths from nudged elastic bands in the learned potential PET-MAD", "program": "The DFT code, with UPET 0.3.1 and ASE 3.30 for the paths", "known_error": "For insulators' own interstitials we have compared only four barriers with measurements, and plain r²SCAN was 0.2 to 0.4 eV too low for F in three fluorites, and 0.06 for Ag in AgBr."}, "notes": ["The barrier is the least energy, above the lowest form of one isolated interstitial, at which the hops that were found join into an endless path. The energy to make the interstitial, its binding to other defects, and zero-point motion are left out.", "The potential's own figures and the hops' lengths come from structures that the learned potential PET-MAD relaxed and DFT didn't. The potential was trained on r²SCAN, and has no notion of charge.", "The search follows a limited number of forms and hops, and can miss a lower path.", "Fixed settings of the search for hops, unless a run says otherwise: BFGS relaxes the defect's forms to 0.015 eV/Å or for 150 steps, whichever comes first. Each hop is first relaxed halfway along, in up to 5 of the roomiest ways past the atoms in between. Only hops that may bear on a barrier, and a few more, get a band, by one of those ways. Another way gets one only if its middle lies below that band's top, so a lower way can be missed. A band starts with 5 to 9 images between its ends, and has springs of 1 eV/Å² and the improved tangent. FIRE moves it to 0.3 eV/Å or for 25 steps, and then, with its top image climbing and looser limits for the others, to 0.04 eV/Å or for 80 steps. A band that passes a resting place is split there. A top image that hasn't settled is then moved on its own, by BFGS. A hop is given up if its ends relax to other places, if over 0.12 eV/Å is left on its top image, or if an atom jumps over 2.2 Å between images. In a larger cell BFGS relaxes each form and saddle to 0.01 eV/Å or for 110 steps, with a saddle kept from moving along its band. Any band still running 120 minutes into the search is stopped, and so is any relaxation at 180 minutes.", "Fixed settings of DFT's correction of a hop: it takes up to 10 quasi-Newton steps, which start from the potential's force constants and move no atom over 0.2 Å. They end once the next is predicted to change the energy by under 0.02 eV, or 0.06 after the last that is allowed, and that change is added. A saddle whose first forces reach 0.15 eV/Å (rms) is also tested by a step off it, if any step is left.", "The values leave out spin–orbit coupling.", "The remaining notes are on the crystal's structure and ground state.", "With spin–orbit coupling a gap in r²SCAN+rVV10 is usually too narrow, so it needn't be nearer the real one than the gap without."], "caution": "The crystal's structure or ground state is in some doubt; see the notes after the results.", "values": {"barrier_eV": 0.74, "path_crosses_the_crystal": "in all three directions", "hops_calculated_in_DFT": [{"between": "form A and form C", "length_Å": 2.66, "direction": "along ⟨111⟩", "saddle_above_the_lowest_form_eV": 0.69}, {"between": "form B and form C", "length_Å": 2.66, "direction": "along ⟨111⟩", "saddle_above_the_lowest_form_eV": 0.74}, {"between": "form A and form A", "atoms_move_by_Å": [2.67, 2.67], "saddle_above_the_lowest_form_eV": 0.78}, {"between": "form A and form D", "length_Å": 2.67, "direction": "along ⟨111⟩", "saddle_above_the_lowest_form_eV": 0.8}], "energy_above_the_lowest_form_eV": {"form A": 0.0, "form B": 0.01, "form C": 0.11}, "neighbours_of_the_moving_ion": {"at_the_limiting_saddle": "3 Ga at 2.81 Å and 3 Sb at 2.80 Å", "nearest_other_atom_there": "Sb at 3.91 Å", "nearest_Ga_there_had_they_not_moved": "2.56 Å"}, "by_the_learned_potential_alone": {"barrier_without_size_correction_eV": 1.02, "energies_along_the_limiting_hop_without_size_correction_eV": [0.02, 0.23, 0.81, 1.02, 0.8, 0.42, 0.27], "limiting_hop_bows_by_Å": 0.0}}, "structure": {"cell": {"a": 12.317}, "sites": [["In", "4a", 0, 0, 0], ["Ga", "4b", 0.5, 0.5, 0.5], ["Ga", "24g", 0.0002, 0.25, 0.25], ["Sb", "16e", 0.375, 0.375, 0.375], ["Sb", "16e", 0.8707, 0.8707, 0.8707]], "relaxed_in": "r²SCAN+rVV10", "starting_structure": "an ordered model of a disordered alloy, made by putting other elements into a structure from the Materials Project or the Crystallography Open Database and relaxing it with the learned potential PET-OMat"}, "ground_state": {"method": "r²SCAN+rVV10", "program": "dft", "energy_above_hull_meV_per_atom": 10, "magnetic_order": "none"}, "notes_on_the_results": {"notes": ["The supercell has 64 atoms and repeats every 12.3 Å, with the crystal's lattice held. The interstitial is made by adding In³⁺, against a uniform background charge, so no polaron goes with it. The crystal's gap is too narrow to tell whether the interstitial keeps that charge, or passes some of it to the bands.", "As the potential relaxes it in this supercell, without DFT, the interstitial can rest in several forms. Form A is at (0.13, 0.13, 0.13), with 3 Ga at 2.81 Å and 1 In at 2.92 Å. Form B, which is 0.02 eV higher, is at (0.12, 0.12, 0.62), with 4 Ga at 2.83 Å and 6 Sb at 3.11 to 3.16 Å. Form C, which is 0.27 eV higher, is at (0.25, 0.00, 0.00), with 4 Sb at 2.86 Å, 5 Ga at 3.16 Å and 1 In at 3.17 Å. Form D, which is 0.35 eV higher, is at (0.25, 0.75, 0.75), with 4 Sb at 2.85 Å and 6 Ga at 3.16 Å.", "For the lowest interstitial and 1 of the other forms, DFT's energy is that of a structure which the potential relaxed and DFT didn't, since DFT's forces on it were already small.", "The barrier isn't corrected for the strain between the defect and its periodic copies, which is often worth 0.1 eV. The potential's correction, from a cell of 256 atoms (21.3 Å), wasn't applied, since the potential misses r²SCAN+rVV10's energy for a form or saddle here by over 0.2 eV.", "On the potential's interstitial and saddle, r²SCAN+rVV10 found forces of 0.09 eV/Å (rms). Relaxing the saddle in r²SCAN+rVV10 moved atoms by up to 0.09 Å. That took 1 step for the saddle.", "In the supercell the potential has 1.02 eV for the saddle that limits its own easiest path, and on the same structures, with no atom moved, a second potential, PET-OMat, has 1.03 eV.", "The remaining notes are on the crystal's structure and ground state.", "In r²SCAN+rVV10, a gap as narrow as this crystal's is often half the real one, or less."]}, "run_times": {"this_property": ["The learned potential PET-MAD, relaxations and nudged elastic bands for an interstitial's hops, then single points of the smaller cell in PET-OMat (65 atoms, at least 4 paths, minima and saddles relaxed again with 257 atoms): 77 s on 16 vCPUs (Intel Xeon).", "The learned potential PET-MAD, finite-difference Hessian to precondition DFT's steps, 7 runs (65 atoms): 46 to 69 s each on 4 vCPUs (AMD EPYC), summing to 6.4 min.", "r²SCAN+rVV10 single point, 12 runs (65 atoms, 4 k-points, charged cell): 12 to 22 s each on 16 vCPUs, summing to 3.5 min.", "Together these used 1.7 vCPU-hours."]}}